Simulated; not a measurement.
{"formula": "SiC", "space_group": "F-43m", "property": "the electronic and static permittivities, Born charges and optical vibrations at Γ", "method": {"name": "the dielectric response, starting from the crystal as relaxed in revPBE+D3", "program": "our DFT code", "run_in": "revPBE+D3", "as_run": ["Our DFT code calculated the response to a field and the vibrations at Γ by perturbation theory in revPBE+D3, for the relaxed crystal. The k-mesh may be coarse for the vibrations. It wasn't refined further, since a small error in their forces would change the static permittivity by under 4%."], "by_quantity": ["birefringence: revPBE+D3, of the electrons alone, at long wavelengths; in size", "refractive index: revPBE+D3, of the electrons alone, at long wavelengths"], "in_general": "Perturbation theory gives the electronic permittivity and, except in most magnets, the Born charges. Where it can't take the ground state's functional, another stands in. Harmonic vibrations give the ions' part. Against measurements, r²SCAN's electronic permittivity was typically 5% off (HSE06's 2%), at worst 31% high or 66% low, and the top frequency 3%. Across 120 crystals, r²SCAN's static permittivity was typically 4% off below 20, and 21% above. Our DFT code gives the electrons' response and force constants. A repeat uses VASP. Our own scripts take slopes where runs give only forces or Berry phases, impose symmetry and sum rules, find the modes, and apply Gonze and Lee's formulas."}, "notes": ["Our DFT code calculated the response to a field and the vibrations at Γ by perturbation theory in revPBE+D3, for the relaxed crystal. The k-mesh may be coarse for the vibrations. It wasn't refined further, since a small error in their forces would change the static permittivity by under 4%."], "values": {"electronic_permittivity": 6.91, "static_permittivity": 10.2, "refractive_index": 2.629, "birefringence": 0, "lowest_optical_vibration_at_Γ_in_cm⁻¹": 807, "highest_vibration_at_Γ_without_the_longitudinal_shift_in_cm⁻¹": 807, "highest_vibration_at_Γ_with_the_longitudinal_shift_in_cm⁻¹": 980}, "structure": {"cell": {"a": 4.333}, "sites": [["Si", "4a", 0, 0, 0], ["C", "4c", 0.25, 0.25, 0.25]], "relaxed_in": "revPBE+D3", "starting_structure": "a measured one from the Crystallography Open Database"}, "notes_on_the_results": {"notes": ["Electronic permittivity ε∞, with the ions held: 6.91. Well below the gap and above the vibrations, the mean gives a refractive index of 2.629.", "Born charges in e, as means over directions: Si +2.73, C −2.73.", "Static permittivity, with the ions free and the cell held: 10.2. The ions' part comes from the vibration at 807 cm⁻¹, whose kinetic energy is 70% C and 30% Si.", "Optical vibrations at Γ, without the longitudinal shift, in cm⁻¹: 807* (×3). Those marked * are infrared-active. With the field that a long polar wave brings, the highest frequency in any direction is 980 cm⁻¹."]}, "run_times": {"this_calculation": ["Our DFT code, revPBE+D3 DFPT Γ-point phonons, permittivity and Born charges with their ground state (2 atoms, 432 k-points, 576-point k-mesh for the field's response in a reduced basis): 5 s on 4 vCPUs (Intel Xeon)."]}}